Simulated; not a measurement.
{"formula": "Rb2NaAcBr6", "space_group": "P2_1/c", "property": "Bader charges", "method": {"name": "r²SCAN+rVV10, with Bader's analysis of the density", "program": "our DFT code", "known_error": "In our tests on over 100 crystals, our DFT code's and VASP's mean charges of an element differed by 0.01 e in the median, and by about 0.3 e at most, in perchlorates, where our DFT code's match a calculation with all the electrons."}, "notes": ["A Bader charge is not an oxidation state: in a salt it's usually smaller, and in an alloy it also counts how the atoms share the space.", "Our own script averages the atoms' charges, and gives any maximum of the density on a bond between two like atoms of a non-metal or metalloid to those atoms.", "The values leave out spin–orbit coupling.", "The remaining notes are on the crystal's structure and ground state.", "The gap of a halide in r²SCAN+rVV10 is typically 25 to 35% too narrow, by our tests.", "With spin–orbit coupling a gap in r²SCAN+rVV10 is usually too narrow, so it needn't be nearer the real one than the gap without."], "values": {"mean_charges_e": {"Rb": 0.86, "Na": 0.88, "Ac": 2.15, "Br": -0.79}, "mean_basin_volumes_Å3": {"Rb": 29.4, "Na": 9.5, "Ac": 25.2, "Br": 44.8}}, "structure": {"cell": {"a": 7.747, "b": 8.348, "c": 13.562, "beta": 123.51}, "sites": [["Rb", "4e", 0.2168, 0.0826, 0.7479], ["Na", "2a", 0, 0, 0], ["Ac", "2d", 0.5, 0, 0.5], ["Br", "4e", 0.1289, 0.1952, 0.4472], ["Br", "4e", 0.2581, 0.6923, 0.4478], ["Br", "4e", 0.3505, 0.0275, 0.2432]], "relaxed_in": "r²SCAN+rVV10", "starting_structure": "a calculated one from the Alexandria database"}, "ground_state": {"method": "r²SCAN+rVV10", "program": "our DFT code", "energy_above_hull_meV_per_atom": 55, "magnetic_order": "none"}, "run_times": {"this_property": ["Our DFT code, r²SCAN+rVV10 single point with Bader charges (20 atoms, 60 k-points): 36 s on 16 vCPUs (Intel Xeon)."]}}